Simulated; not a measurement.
{"formula": "Bi2CdS4", "space_group": "C2/m", "property": "the band gap as a Kohn–Sham gap plus an explicit derivative discontinuity", "method": {"name": "the GLLB-SC potential, starting from the crystal as relaxed in r²SCAN+rVV10", "program": "GPAW 26.7.0", "run_in": "GLLB-SC", "in_general": "Kuisma and colleagues' potential (2010) models exact exchange, and jumps when an electron is added. It runs self-consistently on the ground state's structure, in any antiferromagnetic order, without spin–orbit coupling. Against measured gaps (Tran and Blaha's list, 2017), at measured cells, ours err by 0.35 eV without bias for 29 common s–p semiconductors. They average 0.8 eV too high for 19 wide-gap insulators, and 0.9 too low for four copper(I) compounds. GPAW gives the levels and the discontinuity, and our own scripts find the band edges. Any check in JDFTx uses pseudopotentials from an atomic solver of our own, since it can't read GPAW's files."}, "structure": {"cell": {"a": 13.032, "b": 3.976, "c": 14.695, "beta": 116.31}, "sites": [["Bi", "4i", 0.2157, 0, 0.3683], ["Bi", "4i", 0.3485, 0, 0.1414], ["Cd", "2a", 0, 0, 0], ["Cd", "2c", 0, 0, 0.5], ["S", "4i", 0.0054, 0, 0.1762], ["S", "4i", 0.1761, 0, 0.6828], ["S", "4i", 0.3348, 0, 0.9573], ["S", "4i", 0.3933, 0, 0.5565]], "relaxed_in": "r²SCAN+rVV10", "starting_structure": "a calculated one from the Open Quantum Materials Database"}, "values": {"band_gap_in_GLLB-SC_in_eV": 2.5, "excess_of_the_least_direct_gap_over_the_band_gap_in_GLLB-SC_in_eV": 0.12}, "notes_on_the_results": {"notes": ["Band gap in GLLB-SC, by GPAW, on the structure that r²SCAN+rVV10 gave: 2.50 eV, indirect, from a point near k = (0.07, 0.19, 0.01) to a point near k = (0.67, 0, 0.02). The least direct gap is 2.62 eV, at a point near k = (0.66, 0, −0.04). Here k is in the reciprocal axes of the conventional cell.", "The Kohn–Sham levels lie 1.76 eV apart, and the derivative discontinuity raises the empty ones by 0.74 eV.", "Band gap in r²SCAN+rVV10 itself, by our DFT code in the ground state: 1.62 eV, indirect, from a point near k = (0.01, 0.19, 0.01) to a point near k = (0.67, 0, 0)."]}, "run_times": {"this_calculation": ["GPAW, GLLB-SC ground state and band-edge search (14 atoms, 36 k-points): 33 min on 16 vCPUs (Intel Xeon)."]}}